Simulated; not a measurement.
{"formula": "Sr2GaSnP", "space_group": "P2_1/m", "property": "plasma frequency and Fermi velocity", "method": {"name": "r²SCAN+rVV10", "program": "The DFT code and BoltzTraP2 26.3.1", "known_error": "In our tests on 28 metals, its plasma frequencies missed the measured ones by 13% in the median and were mostly too high, most of all in the magnets Fe and FeSn, at 1.7 and 2.6 times the measured."}, "notes": ["BoltzTraP2 interpolated the bands from 512 irreducible k-points. The sums over the Fermi surface are at 300 K, without spin–orbit coupling. The plasma frequency is Drude's, unscreened. All electrons are taken to have one mean free path λ, which isn't calculated. Correlations that make electrons heavier are left out."], "caution": "Some of these results are doubtful; see the notes after them.", "structure": {"cell": {"a": 7.545, "b": 4.436, "c": 9.448, "beta": 107.2}, "sites": [["Sr", "2e", 0.1908, 0.25, 0.3956], ["Sr", "2e", 0.2323, 0.25, 0.9743], ["Ga", "2e", 0.5151, 0.25, 0.7381], ["Sn", "2e", 0.6882, 0.25, 0.3001], ["P", "2e", 0.8304, 0.25, 0.8244]], "relaxed_in": "r²SCAN+rVV10", "starting_structure": "a calculated one from the Open Quantum Materials Database"}, "values": {"plasma_frequency_eV": 0.42, "rms_fermi_velocity_1e5_m_per_s": 2.64, "resistivity_times_mean_free_path_1e-16_ohm_m2": 872, "lowest_plasma_frequency_eV": 0.22, "highest_plasma_frequency_eV": 0.62, "resistivity_times_mean_free_path_along_best_axis_1e-16_ohm_m2": 463, "resistivity_times_mean_free_path_along_worst_axis_1e-16_ohm_m2": null}, "ground_state": {"method": "r²SCAN+rVV10", "program": "dft", "energy_above_hull_meV_per_atom": 22, "magnetic_order": "none"}, "notes_on_the_results": {"notes": ["The plasma frequency is 0.62 eV along b, 0.29 at 9° from [101] and 0.22 at 4° from [10−1], with a root mean square of 0.42. On their own k-mesh, these sums have 0.029 states per eV and atom at the Fermi level.", "The resistivity times λ is 463 × 10⁻¹⁶ Ω m² along b, 1200 at 13° from [101] and 2100 along [10−1], with a harmonic mean of 872. A product of over 999 isn't given as a value, since it is only rough, and the k-mesh's noise can make it far too low.", "In this method it has few carriers, whose number rests on a slight overlap of the bands, so these figures are only rough.", "The remaining notes are on the crystal's structure and ground state.", "The ground state's bands, in r²SCAN+rVV10, touch or overlap only slightly, and that functional can close a real gap."]}, "run_times": {"this_property": ["r²SCAN+rVV10 single point with band energies, 5 runs (10 atoms, 144 k-points): from 15 s (bands at 198 k-points) to 22 s (bands at 320 k-points) on 16 vCPUs (AMD EPYC), summing to 93 s.", "BoltzTraP2, band interpolation and Boltzmann transport, 3 runs (10 atoms, 4 bands): from 2 s (77 irreducible k-points) to 3 s (512 irreducible k-points) on 4 vCPUs (AMD EPYC), summing to 7 s.", "Together these used 25 vCPU-minutes."]}}